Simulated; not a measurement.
{"formula": "Y2RuPdGa4", "space_group": "Amm2", "property": "Bader charges", "method": {"name": "r²SCAN, with Bader's analysis of the density", "program": "our DFT code", "known_error": "In our tests on over 100 crystals, our DFT code's and VASP's mean charges of an element differed by 0.01 e in the median, and by about 0.3 e at most, in perchlorates, where our DFT code's match a calculation with all the electrons."}, "notes": ["A Bader charge is not an oxidation state: in a salt it's usually smaller, and in an alloy it also counts how the atoms share the space.", "Our own script averages the atoms' charges, and gives any maximum of the density on a bond between two like atoms of a non-metal or metalloid to those atoms.", "Electrons between the atoms, as in an electride, count as an atom's unless the density has a maximum there."], "values": {"mean_charges_e": {"Y": 1.68, "Ru": -1.2, "Pd": -1.16, "Ga": -0.25}, "mean_basin_volumes_Å3": {"Y": 15.3, "Ru": 22.1, "Pd": 21.5, "Ga": 18.0}}, "structure": {"cell": {"a": 6.623, "b": 4.356, "c": 10.126}, "sites": [["Y", "2a", 0, 0, 0], ["Y", "2b", 0.5, 0, 0.1667], ["Ru", "2a", 0, 0, 0.2848], ["Pd", "2b", 0.5, 0, 0.8794], ["Ga", "4c", 0.1936, 0, 0.7135], ["Ga", "4c", 0.3047, 0, 0.4477]], "relaxed_in": "r²SCAN", "starting_structure": "a calculated one from the Open Quantum Materials Database"}, "ground_state": {"method": "r²SCAN", "program": "our DFT code", "energy_above_hull_meV_per_atom": 37, "magnetic_order": "none"}, "run_times": {"this_property": ["Our DFT code, r²SCAN single point with Bader charges (8 atoms, 600 k-points): 54 s on 4 vCPUs (AMD EPYC)."]}}